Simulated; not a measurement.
{"formula": "CsCuO2", "space_group": "Cmcm", "property": "relaxed structure and formation energy", "method": {"name": "r²SCAN", "program": "dft", "known_error": "On oxides and halides in our tests, it missed measured formation enthalpies by 0.07 eV per atom and volumes by 1% on average. Its competing phases and elements may have used any of our builds. Put on one zero, their energies agreed within 0.13 meV per atom in nine of ten, but about one magnetic run in fifty ended in another state."}, "notes": ["A learned potential took the relaxation's first steps, and DFT finished it. No distortion of lower symmetry was looked for, except any that an order of spins or orbitals brings, so the crystal may be unstable against one.", "The hull is built from a list of measured and predicted phases of these elements, in the same method. Most of those were relaxed by a learned potential and then loosely by DFT, which in a few left the potential's cell as it was.", "In our tests the cohesive energies of 22 transition metals missed by 0.4 eV per atom on average, and a compound carries its elements' errors in proportion.", "The formation energy is relative to bcc Cs, fcc Cu and O₂ molecules.", "Our list of phases has no other structure of this formula, so none was compared.", "In our tests on oxides and fluorides of Cu or Ag that is beyond divalent, the gap in r²SCAN was typically 45 to 65% narrower than HSE06's, which may itself be too wide."], "values": {"formation_energy_eV_per_atom": -1.142, "energy_above_hull_meV_per_atom": 0, "cohesive_energy_eV_per_atom": 3.71, "band_gap_eV": 1.35, "gap_is_direct": false, "least_direct_gap_eV": 1.64, "density_g_per_cm3": 4.33, "volume_Å3_per_atom": 21.92, "magnetic_order": "none", "dimensions_of_bonding": 3, "is_polar": false, "nearest_neighbours_Å": {"Cu–O": 1.82, "Cs–O": 2.96}, "neighbours": {"Cs": "6 O (2 at 2.96 and 4 at 3.15 Å)", "Cu": "4 O at 1.82 Å [CuO₄ square, angles 84 to 98°]", "O": "2 Cu at 1.82 Å (96° apart) and 3 Cs (1 at 2.96 and 2 at 3.15 Å)"}, "shortest_distances_of_other_pairs_Å": {"Cu–Cu": 2.71, "Cs–Cu": 3.5}, "lowest_mixture_of_other_formulas": [{"formula": "Cs4Cu3O6", "space_group": "Cm", "share_of_atoms": 0.65, "formation_energy_eV_per_atom": -1.182, "structure_is_by_analogy": true}, {"formula": "CuO", "space_group": "C2/c", "share_of_atoms": 0.2, "formation_energy_eV_per_atom": -0.771, "structure_is_from": "the Materials Project"}, {"formula": "CsO2", "space_group": "C2/c", "share_of_atoms": 0.15, "formation_energy_eV_per_atom": -0.957, "structure_is_from": "our own calculations"}], "energy_above_that_mixture_meV_per_atom": -76}, "measured": ["Measured at an unlisted temperature: a = 5.220 Å, b = 12.190 Å and c = 5.430 Å (Hestermann and Hoppe, Zeitschrift für anorganische und allgemeine Chemie 367, 249, 1969; COD 1527507). The relaxed volume is 1.5% larger. In the measured cell, the relaxed fractional coordinates put every atom within 0.05 Å of its measured place.", "Measured: volume 21.59 Å³/atom (diffraction)."], "structure": {"cell": {"a": 5.32, "b": 12.168, "c": 5.418}, "sites": [["Cs", "4c", 0, 0.1847, 0.25], ["Cu", "4c", 0, 0.4983, 0.25], ["O", "8f", 0, 0.4002, -0.0032]], "relaxed_in": "r²SCAN", "before_relaxation": {"source": "a measured one from the Crystallography Open Database", "space_group": "Cmcm", "cell": {"a": 5.22, "b": 12.19, "c": 5.43}, "sites": [["Cs", "4c", 0, 0.181, 0.25], ["Cu", "4c", 0, 0.5, 0.25], ["O", "8f", 0, 0.397, 0]]}}, "notes_on_the_results": {"notes": ["Through its 4 O, Cu shares edges with 2 Cu. That count leaves out Cs.", "The relaxed crystal is itself among the listed phases, one from the Materials Project, and the Materials Project or the COD lists a sample in its space group.", "No moments survive from a start with parallel spins.", "The band gap is indirect, from a point near k = (0.47, 0, 0) to a point near k = (0.03, 0.08, 0.47). The least direct gap lies at a point near k = (0, 0, 0.33). Here k is in the reciprocal axes of the conventional cell."]}, "run_times": {"relaxation_and_ground_state": ["r²SCAN single point, 2 runs (8 atoms): 7 s (75 k-points, spin-polarised) and 8 s (200 k-points) on 4 vCPUs (AMD EPYC).", "r²SCAN relaxation (8 atoms, 75 k-points, 5 steps): 8 s on 4 vCPUs (AMD EPYC).", "r²SCAN single point with band energies, 3 runs (8 atoms, 75 k-points): from 7 s (bands at 7 k-points) to 11 s (bands at 64 k-points) on 4 vCPUs (AMD EPYC), summing to 26 s.", "Together these used 3.3 vCPU-minutes."]}}